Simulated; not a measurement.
{"formula": "Cs2SnBr2F4", "space_group": "I4/mmm", "property": "spin–orbit splittings at the band edges", "method": {"name": "r²SCAN with spin–orbit coupling", "program": "dft", "known_error": "In our tests on 11 semiconductors with no atom heavier than tellurium, r²SCAN's split-off energies were typically 5% under the measured ones (in Carrier and Wei, arXiv:cond-mat/0403409), while its gaps are usually too narrow, and its spin splittings have had only one test against measurement (Sakano et al., arXiv:1205.3005)."}, "notes": ["The bands, and so the gap, were made self-consistent with spin–orbit coupling, with no atom moved.", "The crystal has an inversion, which with time reversal keeps every level twofold, so no band's spins are split.", "The remaining notes are on the crystal's structure and ground state.", "The gap of a halide in r²SCAN+rVV10 is typically 25 to 35% too narrow, by our tests.", "With spin–orbit coupling a gap in r²SCAN+rVV10 is usually too narrow, so it needn't be nearer the real one than the gap without."], "structure": {"cell": {"a": 7.182, "c": 8.587}, "sites": [["Cs", "4d", 0, 0.5, 0.25], ["Sn", "2a", 0, 0, 0], ["Br", "4e", 0, 0, 0.2986], ["F", "8h", 0.1959, 0.1959, 0]], "relaxed_in": "r²SCAN+rVV10", "starting_structure": "a calculated one from the Alexandria database"}, "values": {"r²SCAN_gap_without_the_coupling_eV": 4.06, "r²SCAN_gap_with_the_coupling_eV": 3.95, "valence_top_at": "Γ", "conduction_bottom_at": "Γ", "valence_spin_splitting_meV": 0, "valence_spin_splitting_coefficient_α_eV_Å": 0, "conduction_spin_splitting_meV": 0, "conduction_spin_splitting_coefficient_α_eV_Å": 0}, "ground_state": {"method": "r²SCAN+rVV10", "program": "dft", "energy_above_hull_meV_per_atom": 45, "magnetic_order": "none"}, "notes_on_the_results": {"notes": ["Without the coupling, neither edge is a threefold level that lies clear of the other bands, so no split-off energy is given."]}, "run_times": {"this_property": ["r²SCAN single point, 2 runs (9 atoms): 9 s (75 k-points) and 12 s (192 k-points) on 4 vCPUs (Intel Xeon).", "r²SCAN single point with band energies, 2 runs (9 atoms, 75 k-points): 9 s (bands at 3 k-points) and 14 s (bands at 36 k-points) on 4 vCPUs (Intel Xeon).", "r²SCAN+SOC single point with band energies (9 atoms, 75 k-points, with a search for the band edges over many further k-points): 10 s on 16 vCPUs (Intel Xeon).", "Together these used 5.6 vCPU-minutes."]}}